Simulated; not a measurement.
{"formula": "EuMnO3", "space_group": "Pnma", "property": "the elastic constants, and the bulk, shear and Young's moduli, in a hybrid", "method": {"name": "small strains in a hybrid, starting from the crystal as relaxed in r²SCANh", "program": "dft", "run_in": "r²SCANh", "as_run": ["There are no elastic constants in r²SCANh. A strained cell's energy doesn't fit a stress that is linear in the strain, as happens near an instability. That was in r²SCAN at r²SCANh's lattice, where the cells are first relaxed, so none was run in r²SCANh."], "in_general": "The crystal is strained slightly along each independent direction, in the hybrid that relaxed it and its own magnetic order. Each cell's atoms are relaxed on a coarse k-mesh, and r²SCAN's change of stress on a fine one corrects for that, except in a magnetic or correlated insulator, or where a strain nearly closes r²SCAN's gap. The moduli are Hill's means at 0 K. The DFT code relaxes the crystal and each strained cell's atoms, and gives the stresses. Our own scripts combine them and fit the constants."}, "structure": {"cell": {"a": 5.48, "b": 7.639, "c": 5.377}, "sites": [["Eu", "4c", 0.0427, 0.25, 0.4933], ["Mn", "4a", 0, 0, 0], ["O", "4c", 0.4859, 0.25, 0.5704], ["O", "8d", 0.2051, 0.5364, 0.7126]], "relaxed_in": "r²SCANh", "starting_structure": "a measured one from the Crystallography Open Database"}, "values": {"bulk_modulus_in_GPa": null, "shear_modulus_in_GPa": null, "Young's_modulus_in_GPa": null}, "notes_on_the_results": {"notes": ["There are no elastic constants in r²SCANh. A strained cell's energy doesn't fit a stress that is linear in the strain, as happens near an instability. That was in r²SCAN at r²SCANh's lattice, where the cells are first relaxed, so none was run in r²SCANh."]}, "run_times": {"this_calculation": ["r²SCAN relaxation in a fixed cell for the elastic constants, 7 runs (20 atoms, 968 k-points, spin-polarised): from 13 min (5 steps) to 29 min (6 steps) on 16 vCPUs, summing to 2.3 h."]}}